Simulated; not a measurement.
{"material": "Pmmn Ag₃Sn(001) on Pnma PtSi(100)", "family": "joints between two conductors", "design": {"substrate": "PtSi", "film": "Ag3Sn", "fit": 1}, "method": "One abrupt interface between two stoichiometric slabs in vacuum, at 0 K, with the film strained to the substrate. Indices are on the axes of each space group's standard setting. Each crystal was relaxed beforehand in r²SCAN+rVV10 in VASP. The learned potential PET-MAD ranked its faces and endings, and with D3 chose the arrangement, and but for magnetic metals and some other magnets set the film's thinning and inner displacements and each slab's far face, which DFT holds as they are. r²SCAN+rVV10 in our DFT code (PAW, 480 eV, dipole correction) relaxed up to 6 Å on each side of the interface, and the same atoms of each slab alone, for up to three pairs of endings. The values are those of the pair with the highest work of separation less the cost of its two cuts, which is the potential's less what the bare slabs gain in DFT.", "check_against_measurements": {"summary": "The works were compared with published values for 30 pairs. The 6 pairs of solid elements, whose values rest on estimated surface energies, were 0.27 J/m² off (root mean square), but the 24 of a metal on a carbide, nitride or boride, mostly measured as liquid drops and then raised by 28% (the median by which the solid metals' calculated surface energies exceed their liquids' measured surface tensions), were 1.3 J/m² too high on average, and their differences hardly beat predicting none (1.15 against 1.26 J/m²). The work functions of 41 faces, nearly all of elements, were 0.31 eV off, and 0.11 eV too low on average. Works between other compounds, and the distance, are unchecked. About a fifth of the library was added after this comparison: most of its magnets, ordered alloys and semimetals, every crystal of over 24 atoms, and those with Pr, Nd or a noble gas.", "properties": {"work of separation": {"bar": "missed, with an error in a change of 1.18 J/m², against a bar of 0.45 and 1.44 for predicting no change", "least_change_taken_as_resolved": "1.45 J/m²"}, "contact potential": {"bar": "missed, with an error in a change of 0.41 eV, against a bar of 0.30 and 0.82 for predicting no change", "least_change_taken_as_resolved": "0.45 eV"}}}, "warnings": ["Nothing tests how far the two crystals would react in time, or whether this interface could be grown. Other faces, endings or oxygen contents can give very different values."], "substrate": {"formula": "PtSi", "space_group": "Pnma", "lattice_lengths_A": [5.611, 3.606, 5.932], "face": "(100)", "cells_in_the_ending": 1, "outer_planes_before_relaxing": "Si, Pt₂ at 1.0 Å, Si at 2.0 Å, Si at 2.8 Å", "on_the_relaxed_bare_face": "each element's outermost atom lies at a depth of 0.0 Å for Si and 0.8 Å for Pt", "bare_work_function_eV": 5.11}, "film": {"formula": "Ag3Sn", "space_group": "Pmmn", "lattice_lengths_A": [4.764, 6.022, 5.165], "face": "(001)", "cells_in_the_ending": 1, "outer_planes_before_relaxing": "AgSn, Ag₂ at 0.9 Å, Ag₂ at 2.6 Å", "on_the_relaxed_bare_face": "each element's outermost atom lies at a depth of 0.0 Å for Sn and 0.2 Å for Ag", "note": "The lattice lengths are the unstrained crystal's, and the bare levels the strained film's.", "bare_work_function_eV": 4.41}, "fit": "3 cells of Ag₃Sn(001) on 4 of PtSi(100), with [010] along [001], in 85.6 Å² and 152 atoms; the film is strained by +0.9% and −1.5% in the plane and +0.6% along its normal", "values": {"work_of_separation_J_per_m2": 1.96, "shortest_distance_across_A": 2.38, "contact_potential_eV": -0.7}, "standard_errors": {}, "definitions": {"work_of_separation_J_per_m2": "The energy to part the interface into two relaxed slabs, with the film still strained.", "shortest_distance_across_A": "The shortest distance between an atom of the substrate and one of the film.", "contact_potential_eV": "The film's work function less the substrate's, on the bare faces that join."}, "search": ["the learned potential PET-MAD, with D3's dispersion, relaxed 32 placings, and has a work of separation of 2.06 J/m² for this one", "PtSi ends, before relaxing and in one cell of its face, in Si, Pt₂ at 1.0 Å, Si at 2.0 Å, Si at 2.8 Å", "Ag₃Sn ends, before relaxing and in one cell of its face, in AgSn, Ag₂ at 0.9 Å, Ag₂ at 2.6 Å"], "other_endings": [], "bonding": "shortest distance across 2.38 Å (Ag–Si, the film's atom first); contacts within 1.17 times their covalent radii and 0.7 Å of both atoms' shortest: Ag–Si 9.4 per nm² at 2.38–2.99 Å, Sn–Pt 7.0 per nm² at 2.69–2.99 Å, Ag–Pt 4.7 per nm² at 2.93–3.25 Å", "structure": {"cell_A": [[0.0, 5.932, 0.0], [-14.425, 0.0, 0.0], [0.0, 0.0, 43.2]], "symbols": "Si Pt Pt Si Si Pt Pt Si Si Pt Pt Si Si Pt Pt Si Si Pt Pt Si Si Pt Pt Si Si Pt Pt Si Si Pt Pt Si Si Pt Pt Si Si Pt Pt Si Si Pt Pt Si Si Pt Pt Si Si Pt Pt Si Si Pt Pt Si Si Pt Pt Si Si Pt Pt Si Si Pt Pt Si Si Pt Pt Si Si Pt Pt Si Si Pt Pt Si Sn Ag Ag Ag Ag Ag Ag Sn Sn Ag Ag Ag Ag Ag Ag Sn Sn Ag Ag Ag Ag Ag Ag Sn Sn Ag Ag Ag Ag Ag Ag Sn Sn Ag Ag Ag Ag Ag Ag Sn Sn Ag Ag Ag Ag Ag Ag Sn Sn Ag Ag Ag Ag Ag Ag Sn Sn Ag Ag Ag Ag Ag Ag Sn Sn Ag Ag Ag Ag Ag Ag Sn", "substrate_atoms": 80, "positions_from_the_learned_potential_A": [[-9.93, 0.51, 7.36], [-8.12, 1.81, 8.18], [-9.92, 4.21, 8.28], [-8.12, 5.47, 9.13], [-9.92, 2.47, 9.96], [-8.12, 1.11, 11.01], [-9.92, 4.75, 11.1], [-8.12, 3.41, 11.98], [-9.92, 0.49, 12.84], [-8.11, 1.82, 13.81], [-9.92, 4.11, 13.87], [-8.11, 5.44, 14.83], [-9.91, 2.5, 15.7], [-8.13, 1.16, 16.63], [-9.9, 4.8, 16.7], [-8.11, 3.43, 17.77], [-9.88, 0.43, 18.57], [-8.1, 1.72, 19.53], [-9.9, 4.1, 19.54], [-8.07, 5.38, 20.5], [-6.32, 0.51, 7.36], [-4.52, 1.81, 8.18], [-6.32, 4.21, 8.28], [-4.51, 5.47, 9.13], [-6.32, 2.47, 9.96], [-4.51, 1.11, 11.01], [-6.32, 4.75, 11.1], [-4.51, 3.41, 11.98], [-6.31, 0.49, 12.84], [-4.51, 1.82, 13.81], [-6.31, 4.11, 13.87], [-4.51, 5.44, 14.83], [-6.34, 2.51, 15.69], [-4.54, 1.16, 16.58], [-6.36, 4.81, 16.7], [-4.53, 3.46, 17.65], [-6.32, 0.42, 18.58], [-4.48, 1.75, 19.36], [-6.26, 4.09, 19.59], [-4.34, 5.45, 20.34], [-2.71, 0.51, 7.36], [-0.91, 1.81, 8.18], [-2.71, 4.21, 8.28], [-0.91, 5.47, 9.13], [-2.71, 2.47, 9.96], [-0.91, 1.11, 11.01], [-2.71, 4.75, 11.1], [-0.91, 3.41, 11.98], [-2.7, 0.49, 12.84], [-0.9, 1.82, 13.81], [-2.7, 4.11, 13.87], [-0.9, 5.44, 14.83], [-2.73, 2.49, 15.65], [-0.91, 1.17, 16.54], [-2.74, 4.81, 16.61], [-0.9, 3.48, 17.59], [-2.71, 0.46, 18.44], [-0.88, 1.77, 19.26], [-2.67, 4.08, 19.43], [-0.92, 5.47, 20.15], [-13.53, 0.51, 7.36], [-11.73, 1.81, 8.18], [-13.53, 4.21, 8.28], [-11.73, 5.47, 9.13], [-13.53, 2.47, 9.96], [-11.73, 1.11, 11.01], [-13.53, 4.75, 11.1], [-11.73, 3.41, 11.98], [-13.52, 0.49, 12.84], [-11.72, 1.82, 13.81], [-13.52, 4.11, 13.87], [-11.72, 5.44, 14.83], [-13.51, 2.5, 15.66], [-11.72, 1.16, 16.59], [-13.5, 4.81, 16.64], [-11.72, 3.46, 17.69], [-13.47, 0.43, 18.5], [-11.7, 1.74, 19.41], [-13.53, 4.08, 19.51], [-11.82, 5.42, 20.4], [-7.93, 4.96, 35.84], [-7.93, 1.99, 35.62], [-5.52, 0.48, 34.96], [-5.53, 3.5, 34.95], [-7.93, 0.48, 33.21], [-7.93, 3.5, 33.21], [-5.53, 4.96, 32.4], [-5.53, 1.99, 32.33], [-7.93, 4.96, 30.62], [-7.93, 1.99, 30.59], [-5.53, 0.51, 29.73], [-5.53, 3.48, 29.73], [-7.93, 0.51, 28.04], [-7.93, 3.47, 28.04], [-5.53, 4.96, 27.19], [-5.53, 1.99, 27.16], [-7.94, 4.97, 25.41], [-7.94, 2.02, 25.41], [-5.55, 0.54, 24.64], [-5.49, 3.42, 24.57], [-7.94, 0.69, 22.8], [-7.94, 3.55, 22.89], [-5.67, 5.03, 22.32], [-5.66, 2.14, 21.75], [-12.74, 4.96, 35.84], [-12.74, 1.99, 35.62], [-10.33, 0.48, 34.96], [-10.33, 3.5, 34.95], [-12.74, 0.48, 33.21], [-12.74, 3.5, 33.21], [-10.34, 4.96, 32.4], [-10.34, 1.99, 32.33], [-12.74, 4.96, 30.62], [-12.74, 1.99, 30.59], [-10.34, 0.51, 29.73], [-10.34, 3.48, 29.73], [-12.74, 0.51, 28.04], [-12.74, 3.47, 28.04], [-10.34, 4.96, 27.19], [-10.34, 1.99, 27.16], [-12.73, 4.93, 25.32], [-12.72, 1.98, 25.33], [-10.32, 0.53, 24.62], [-10.37, 3.41, 24.52], [-12.63, 0.59, 22.74], [-12.67, 3.49, 22.54], [-10.21, 5.04, 22.26], [-10.18, 2.14, 21.65], [-3.12, 4.96, 35.84], [-3.12, 1.99, 35.62], [-0.71, 0.48, 34.96], [-0.72, 3.5, 34.95], [-3.12, 0.48, 33.21], [-3.12, 3.5, 33.21], [-0.72, 4.96, 32.4], [-0.72, 1.99, 32.33], [-3.12, 4.96, 30.62], [-3.12, 1.99, 30.59], [-0.72, 0.51, 29.73], [-0.72, 3.48, 29.73], [-3.12, 0.51, 28.04], [-3.12, 3.47, 28.04], [-0.72, 4.96, 27.19], [-0.72, 1.99, 27.16], [-3.13, 4.93, 25.33], [-3.14, 1.98, 25.31], [-0.72, 0.54, 24.67], [-0.72, 3.4, 24.66], [-3.21, 0.54, 22.74], [-3.14, 3.5, 22.47], [-0.66, 4.94, 22.44], [-0.7, 1.97, 21.94]], "relaxed_positions_A": [[-9.93, 0.51, 7.36], [-8.12, 1.81, 8.18], [-9.92, 4.21, 8.28], [-8.12, 5.47, 9.13], [-9.92, 2.47, 9.96], [-8.12, 1.11, 11.01], [-9.92, 4.75, 11.1], [-8.12, 3.41, 11.98], [-9.92, 0.49, 12.84], [-8.11, 1.82, 13.81], [-9.92, 4.11, 13.87], [-8.11, 5.44, 14.83], [-9.91, 2.5, 15.68], [-8.13, 1.16, 16.62], [-9.91, 4.79, 16.67], [-8.1, 3.43, 17.76], [-9.87, 0.43, 18.54], [-8.13, 1.71, 19.54], [-9.9, 4.11, 19.49], [-8.08, 5.35, 20.55], [-6.32, 0.51, 7.36], [-4.52, 1.81, 8.18], [-6.32, 4.21, 8.28], [-4.51, 5.47, 9.13], [-6.32, 2.47, 9.96], [-4.51, 1.11, 11.01], [-6.32, 4.75, 11.1], [-4.51, 3.41, 11.98], [-6.31, 0.49, 12.84], [-4.51, 1.82, 13.81], [-6.31, 4.11, 13.87], [-4.51, 5.44, 14.83], [-6.34, 2.51, 15.68], [-4.52, 1.19, 16.56], [-6.34, 4.81, 16.68], [-4.5, 3.49, 17.66], [-6.36, 0.42, 18.56], [-4.53, 1.75, 19.33], [-6.27, 4.1, 19.55], [-4.35, 5.48, 20.38], [-2.71, 0.51, 7.36], [-0.91, 1.81, 8.18], [-2.71, 4.21, 8.28], [-0.91, 5.47, 9.13], [-2.71, 2.47, 9.96], [-0.91, 1.11, 11.01], [-2.71, 4.75, 11.1], [-0.91, 3.41, 11.98], [-2.7, 0.49, 12.84], [-0.9, 1.82, 13.81], [-2.7, 4.11, 13.87], [-0.9, 5.44, 14.83], [-2.73, 2.52, 15.66], [-0.92, 1.2, 16.54], [-2.72, 4.84, 16.6], [-0.9, 3.5, 17.63], [-2.72, 0.46, 18.46], [-0.88, 1.76, 19.28], [-2.68, 4.07, 19.48], [-0.91, 5.45, 20.2], [-13.53, 0.51, 7.36], [-11.73, 1.81, 8.18], [-13.53, 4.21, 8.28], [-11.73, 5.47, 9.13], [-13.53, 2.47, 9.96], [-11.73, 1.11, 11.01], [-13.53, 4.75, 11.1], [-11.73, 3.41, 11.98], [-13.52, 0.49, 12.84], [-11.72, 1.82, 13.81], [-13.52, 4.11, 13.87], [-11.72, 5.44, 14.83], [-13.52, 2.52, 15.66], [-11.73, 1.18, 16.57], [-13.53, 4.84, 16.62], [-11.75, 3.48, 17.68], [-13.47, 0.44, 18.49], [-11.66, 1.74, 19.38], [-13.5, 4.08, 19.51], [-11.82, 5.45, 20.43], [-7.94, 4.94, 35.89], [-7.94, 1.97, 35.67], [-5.54, 0.46, 35.0], [-5.54, 3.48, 35.0], [-7.95, 0.46, 33.25], [-7.95, 3.48, 33.25], [-5.54, 4.93, 32.44], [-5.54, 1.97, 32.38], [-7.95, 4.94, 30.67], [-7.95, 1.97, 30.63], [-5.54, 0.49, 29.78], [-5.54, 3.45, 29.78], [-7.95, 0.49, 28.09], [-7.95, 3.45, 28.09], [-5.54, 4.94, 27.24], [-5.54, 1.97, 27.21], [-7.95, 4.96, 25.44], [-7.96, 1.98, 25.46], [-5.57, 0.52, 24.67], [-5.5, 3.4, 24.6], [-7.95, 0.71, 22.8], [-7.96, 3.56, 22.98], [-5.7, 5.01, 22.33], [-5.66, 2.17, 21.75], [-12.75, 4.94, 35.89], [-12.75, 1.97, 35.67], [-10.34, 0.46, 35.0], [-10.35, 3.48, 35.0], [-12.75, 0.46, 33.25], [-12.75, 3.48, 33.25], [-10.35, 4.93, 32.44], [-10.35, 1.97, 32.38], [-12.75, 4.94, 30.67], [-12.75, 1.97, 30.63], [-10.35, 0.49, 29.78], [-10.35, 3.45, 29.78], [-12.75, 0.49, 28.09], [-12.75, 3.45, 28.09], [-10.35, 4.94, 27.24], [-10.35, 1.97, 27.21], [-12.76, 4.92, 25.37], [-12.73, 1.96, 25.38], [-10.33, 0.5, 24.64], [-10.4, 3.38, 24.55], [-12.63, 0.57, 22.79], [-12.69, 3.46, 22.59], [-10.21, 5.03, 22.26], [-10.2, 2.2, 21.64], [-3.14, 4.94, 35.89], [-3.13, 1.97, 35.67], [-0.73, 0.46, 35.0], [-0.73, 3.48, 35.0], [-3.14, 0.46, 33.25], [-3.14, 3.48, 33.25], [-0.74, 4.93, 32.44], [-0.73, 1.97, 32.38], [-3.14, 4.94, 30.67], [-3.14, 1.97, 30.63], [-0.73, 0.49, 29.78], [-0.73, 3.45, 29.78], [-3.14, 0.49, 28.09], [-3.14, 3.45, 28.09], [-0.73, 4.94, 27.24], [-0.73, 1.97, 27.21], [-3.14, 4.92, 25.41], [-3.16, 1.96, 25.37], [-0.74, 0.53, 24.73], [-0.74, 3.39, 24.71], [-3.23, 0.5, 22.82], [-3.16, 3.44, 22.55], [-0.68, 4.92, 22.51], [-0.73, 1.93, 21.96]], "largest_force_eV_per_A": 0.066}, "run_times": ["structure search with the learned potential PET-MAD and D3 (152 atoms): 188 s on 16 vCPUs (AMD EPYC).", "r²SCAN+rVV10 relaxation of a slab in our DFT code, 3 runs (72 to 152 atoms): 171 to 1,113 s each on 16 vCPUs (AMD EPYC).", "r²SCAN+rVV10 single point of a slab in our DFT code, 3 runs (72 to 152 atoms): 76 to 327 s each on 16 vCPUs (AMD EPYC)."]}